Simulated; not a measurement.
{"formula": "In7Te10", "space_group": "R32", "property": "surface energy and band edges", "of": {"face": "(1 0 -1 0)", "termination": "Te, with Te at 0.27 Å beneath it as cut"}, "method": {"name": "r²SCAN+rVV10 on a slab", "program": "dft"}, "notes": ["The cut isn't flat, but goes round some atoms.", "The cut breaks 3.5 In–Te (2.74 to 2.84 Å) bonds per nm², for the two new faces together.", "The slab is bare and stoichiometric. A learned potential (PET-OMat) chose its cut and starting positions, from which r²SCAN+rVV10 relaxed it, with its middle held.", "The values leave out spin–orbit coupling.", "The remaining notes are on the crystal's structure and ground state.", "The gap in r²SCAN+rVV10 is typically 20 to 30% too narrow, by our tests.", "With spin–orbit coupling a gap in r²SCAN+rVV10 is usually too narrow, so it needn't be nearer the real one than the gap without."], "caution": "Some of these results are doubtful; see the notes after them.", "values": {"surface_energy_J_per_m2": null, "ionisation_energy_eV": null, "electron_affinity_eV": null}, "structure": {"cell": {"a": 14.998, "c": 19.016}, "sites": [["In", "6c", 0, 0, 0.073], ["In", "18f", -0.001, 0.5789, 0.2512], ["In", "18f", 0.0833, 0.8884, 0.2699], ["Te", "6c", 0, 0, 0.3362], ["Te", "9d", 0.402, 0, 0], ["Te", "9e", 0.8366, 0, 0.5], ["Te", "18f", 0.0297, 0.5642, 0.398], ["Te", "18f", 0.0444, 0.1933, 0.1299]], "relaxed_in": "r²SCAN+rVV10", "starting_structure": "a measured one from the Crystallography Open Database", "slab": {"atoms": 170, "thickness_A": 21.6, "surface_cell": {"a": 15.0, "b": 19.02, "gamma": 90.0}}}, "ground_state": {"method": "r²SCAN+rVV10", "program": "dft", "energy_above_hull_meV_per_atom": 0, "magnetic_order": "none"}, "notes_on_the_results": {"notes": ["More than 3.5 Å below the face, neighbouring atoms move 1.0 Å against each other as the slab relaxes, so it may no longer be a piece of this crystal. So its figures are unreliable, and none is given as a value.", "The remaining notes are on the crystal's structure and ground state.", "The ground state's band edges weren't searched for again with spin–orbit coupling, so its gap with that may be too wide."], "on_the_method": {"known_error": "None applies, since it gives no value."}}, "run_times": {"this_property": ["The learned potential PET-OMat, first guess at the structure, which DFT may not use (34 atoms): 9 s on 4 vCPUs (AMD EPYC).", "The learned potential PET-OMat, screening and relaxations of candidate slabs, 4 runs: from 1.9 min (at most 128 atoms, 1 face) to 12 min (at most 128 atoms, 13 faces) on 16 vCPUs (AMD EPYC), summing to 27 min.", "r²SCAN+rVV10 single point, 20 runs: from 20 s (34 atoms, 16 k-points) to 11 min (136 atoms, 6 k-points, cell with vacuum) on 16 vCPUs, summing to 65 min.", "r²SCAN+rVV10 single point (34 atoms, 12 k-points): 50 s on 4 vCPUs (AMD EPYC).", "r²SCAN+rVV10 single point (136 atoms, 18 k-points, cell with vacuum): 15 min on 32 vCPUs (Intel Xeon).", "r²SCAN+rVV10 relaxation in a fixed cell, 6 runs (cell with vacuum): from 94 s (68 atoms, 4 k-points, 6 steps) to 18 min (136 atoms, 6 k-points, 11 steps) on 16 vCPUs (AMD EPYC), summing to 33 min.", "r²SCAN+rVV10 relaxation in a fixed cell (170 atoms, 4 k-points, cell with vacuum, 10 steps): 9.2 min on 32 vCPUs (AMD EPYC).", "r²SCAN+rVV10 single point with band energies, 3 runs: from 21 s (34 atoms, 3×3×3 k-mesh, bands at 1 k-point) to 11 min (136 atoms, 6 k-points, bands at 10 k-points, cell with vacuum) on 16 vCPUs (AMD EPYC), summing to 19 min.", "r²SCAN+rVV10 single point with band energies (170 atoms, 4 k-points, bands at 9 k-points, cell with vacuum): 11 min on 32 vCPUs (AMD EPYC).", "r²SCAN+rVV10 single point with band energies (34 atoms, 2×2×2 k-mesh, bands at 1 k-point): 30 s on 4 vCPUs (AMD EPYC).", "HSE06 single point with band energies (34 atoms, 4 k-points, bands at 3 k-points): 74 s on 32 vCPUs (AMD EPYC).", "HSE06 single point (68 atoms, 2 k-points, cell with vacuum): 24 min on 32 vCPUs (AMD EPYC).", "Together these used 71 vCPU-hours.", "These runs were for 5 cuts of its faces together."]}}